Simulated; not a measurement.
{"formula": "Mg3Cr3O8", "space_group": "R-3m", "property": "Bader charges", "method": {"name": "r²SCAN+U (U = 1 eV on Cr), with Bader's analysis of the density", "program": "our DFT code", "known_error": "In our tests on over 100 crystals, our DFT code's and VASP's mean charges of an element differed by 0.01 e in the median, and by about 0.3 e at most, in perchlorates, where our DFT code's match a calculation with all the electrons."}, "notes": ["Sites are numbered by element in the order of the structure's list, and are given only where an element's atoms differ by 0.05 e or more.", "A Bader charge is not an oxidation state: in a salt it's usually smaller, and in an alloy it also counts how the atoms share the space.", "Our own script averages the atoms' charges, and gives any maximum of the density on a bond between two like atoms of a non-metal or metalloid to those atoms.", "Electrons between the atoms, as in an electride, count as an atom's unless the density has a maximum there.", "The remaining notes are on the crystal's structure and ground state.", "r²SCAN+U can choose the wrong magnetic order, or give one to a crystal that really has none."], "caution": "The crystal's structure or ground state is in some doubt; see the notes after the results.", "values": {"mean_charges_e": {"Mg": 1.75, "Cr": 1.93, "O": -1.38}, "charges_of_unlike_sites_e": {"O1": -1.34, "O2": -1.4}, "mean_basin_volumes_Å3": {"Mg": 5.0, "Cr": 7.3, "O": 13.5}}, "structure": {"cell": {"a": 5.9, "c": 14.407}, "sites": [["Mg", "3a", 0, 0, 0], ["Mg", "6c", 0, 0, 0.3789], ["Cr", "9d", 0.5, 0, 0.5], ["O", "6c", 0, 0, 0.2405], ["O", "18h", 0.1531, 0.8469, 0.0924]], "relaxed_in": "r²SCAN+U (U = 1 eV on Cr)", "starting_structure": "a calculated one from the Alexandria database"}, "ground_state": {"method": "r²SCAN+U", "program": "our DFT code", "energy_above_hull_meV_per_atom": 19, "magnetic_order": "ferromagnetic"}, "notes_on_the_results": {"notes": ["The remaining notes are on the crystal's structure and ground state.", "The crystal comes out as a metal with its U, which suits insulators: a U favours moments, and an order of charges or orbitals that would open a gap can be missed."]}, "run_times": {"this_property": ["Our DFT code, r²SCAN+U single point with Bader charges (14 atoms, 784 k-points, spin-polarised): 23 s on 16 vCPUs (AMD EPYC)."]}}